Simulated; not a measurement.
{"formula": "BaAuCmSe3", "space_group": "Cmcm", "property": "band gap", "method": {"name": "HSE06, without phonons or spin–orbit coupling, but for the values that name the coupling", "program": "dft", "known_error": "We have no test on such magnets, and in our tests on four magnetic dioxides of actinides HSE06 missed the measured gap by 0.3 eV on average."}, "notes": ["Whether the gap is direct is judged in the zone of the magnetic cell, which is twice as large as the crystal's primitive cell and folds its bands.", "That is with the moments along c, and is only an estimate, since a magnet's band edges may be other states in the two methods.", "The remaining notes are on the crystal's structure and ground state.", "Nearly all the compounds of Cm from which the hull is built are copies of like elements' compounds, so a missing competing phase is likelier than usual.", "r²SCAN+rVV10 can choose the wrong magnetic order, or give one to a crystal that really has none."], "values": {"band_gap_eV": 2.03, "gap_type": "indirect", "least_direct_gap_eV": 2.18, "band_gap_with_spin_orbit_eV": 1.94}, "structure": {"cell": {"a": 4.255, "b": 14.132, "c": 10.777}, "sites": [["Ba", "4c", 0, 0.2486, 0.25], ["Au", "4c", 0, 0.5353, 0.25], ["Cm", "4a", 0, 0, 0], ["Se", "4c", 0, 0.9203, 0.25], ["Se", "8f", 0, 0.3597, 0.5525]], "relaxed_in": "r²SCAN+rVV10", "starting_structure": "a guess, made by putting other elements into another crystal's structure, with its cell estimated from like compounds, by learned potentials and a fit to DFT's volumes"}, "ground_state": {"method": "r²SCAN+rVV10", "program": "dft", "energy_above_hull_meV_per_atom": 0, "band_gap_eV": 1.65, "band_gap_with_spin_orbit_eV": 1.56, "magnetic_order": "antiferromagnetic"}, "notes_on_the_results": {"notes": ["The gap with spin–orbit coupling is HSE06's, less the 0.09 eV that the coupling takes from the gap in r²SCAN+rVV10 on this structure."]}, "run_times": {"this_property": ["HSE06 single point with band energies (24 atoms, 12 k-points, bands at 7 k-points, spin-polarised): 21 min on 32 vCPUs (Intel Xeon).", "PBEsol+U single point (24 atoms, 4 k-points, spin-polarised): 37 s on 4 vCPUs (Intel Xeon).", "HSE06 single point (24 atoms, 12 k-points, spin-polarised): 5.7 min on 32 vCPUs (Intel Xeon).", "Together these used 14 vCPU-hours."]}}